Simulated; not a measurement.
{"formula": "NaAgCu2F8", "space_group": "I-4", "property": "orbital make-up of the electronic states", "method": {"name": "r²SCAN+U (U = 3 eV on Cu), with Löwdin's projections of the states", "program": "our DFT code", "known_error": "In our tests on eleven compounds of Cr to Ni, VASP's U, which acts on other orbitals than our DFT code's, gave the d states 1 to 9 points more of the valence edge, in one made the lowest empty state another band's, and moved the d states' centre up by up to 0.4 eV and the anion's p down by up to 0.6 in the five where those were compared, while another choice of orbitals often changes a share by 10 to 60% of itself."}, "notes": ["Our DFT code projects the states on free atoms' orbitals, made orthogonal by Löwdin's method, and our own script averages over energy, so counts and shares are approximate.", "A shell's centre is the mean energy of the middle 80% of its filled states, over all its element's atoms, and its marks are the means around their 10% and 90% points. Its count includes its share of the bonds, so a formally empty shell has one too.", "What a shell has below the lowest energy that is counted, as in the 2s bands of N, O and F, is left out, so its count can be short.", "Energies are from the valence-band top, and states are counted down to −12 eV. A shell may have gaps between its marks, so its centre is a mean and needn't be a level. Weight in a distant band can pull a mark far out, and the centre too.", "The U lowers the filled states of the shell that it acts on and raises the empty ones, so these figures depend on its size.", "The shares of the highest filled and the lowest empty state are means over any states that are degenerate with them. Those within 0.3 eV can differ, since a flatter band nearby can outweigh that state.", "The rest of the states lies in shells that aren't named, such as most elements' outer s, or in no orbital, as between the atoms. Most metals' empty p shells aren't projected on, so their neighbours' counts and shares take in part of that weight.", "The remaining notes are on the crystal's structure and ground state.", "r²SCAN+U can choose the wrong magnetic order, or give one to a crystal that really has none.", "Where Cu is beyond divalent, the gap and the moments can be false: r²SCAN with a U gave both to LaCuO₃, whose films are paramagnetic metals (Wang et al., arXiv:2504.07369, 2025)."], "caution": "The crystal's structure or ground state is in some doubt; see the notes after the results.", "values": {"filled_shells": {"Ag 4d": {"electrons_per_atom": 9.3, "centre_eV": -2.08, "lower_mark_eV": -4.6, "upper_mark_eV": -0.6}, "Cu 3d": {"electrons_per_atom": 9.0, "centre_eV": -3.67, "lower_mark_eV": -6.0, "upper_mark_eV": -1.4}, "F 2p": {"electrons_per_atom": 5.6, "centre_eV": -2.89, "lower_mark_eV": -5.3, "upper_mark_eV": -1.1}}, "shares_within_0.3_eV_of_the_valence_band_top_percent": {"F 2p": 48, "Ag 4d": 43, "Cu 3d": 6, "the rest": 3}, "shares_within_0.3_eV_of_the_conduction_band_bottom_percent": {"F 2p": 48, "Cu 3d": 39, "Ag 4d": 10, "the rest": 3}, "shares_of_the_highest_filled_state_percent": {"F 2p": 56, "Ag 4d": 39, "Cu 3d": 2, "the rest": 3}, "shares_of_the_lowest_empty_state_percent": {"F 2p": 50, "Cu 3d": 47, "the rest": 3}}, "structure": {"cell": {"a": 5.395, "c": 10.145}, "sites": [["Na", "2a", 0, 0, 0], ["Ag", "2c", 0, 0.5, 0.25], ["Cu", "2b", 0, 0, 0.5], ["Cu", "2d", 0, 0.5, 0.75], ["F", "8g", 0.126, 0.2995, 0.4974], ["F", "8g", 0.1582, 0.8115, 0.7578]], "relaxed_in": "r²SCAN+U (U = 3 eV on Cu)", "starting_structure": "a calculated one from the Alexandria database"}, "ground_state": {"method": "r²SCAN+U", "program": "our DFT code", "energy_above_hull_meV_per_atom": 127, "magnetic_order": "ferrimagnetic"}, "notes_on_the_results": {"notes": ["The remaining notes are on the crystal's structure and ground state.", "The electrons with a U may settle in several states, and this is the lowest that a search found in this cell.", "The crystal has moments on Ag, which has no U, and in our tests on such compounds the gap in r²SCAN+U was typically a third of HSE06's."]}, "run_times": {"this_property": ["Our DFT code, r²SCAN+U single point with density of states (12 atoms, 6×6×6 k-mesh, 12×12×12 k-mesh for the density of states, spin-polarised): 64 s on 16 vCPUs (Intel Xeon)."]}}